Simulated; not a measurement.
{"formula": "La3GeP", "space_group": "Pmmn", "property": "magnetic ordering temperature, exchange couplings and magnons", "method": {"name": "r²SCAN linear response, with a classical Monte Carlo", "program": "The DFT code and UppASD 6.0.2"}, "notes": ["The spins are turned slightly, with all the electrons free to relax, and the energy is mapped on E = −Σ J e·e over pairs of unit vectors, so a positive J favours parallel spins.", "The model leaves out anisotropy, which can hold a collinear order against a small gain.", "The Curie–Weiss temperature is much rougher than an ordering temperature, and can have the wrong sign where couplings compete.", "A coupling's neighbours are the number of such pairs that an atom of its first site has, on average.", "An element's sites are numbered as they come in the structure.", "The remaining notes are on the crystal's structure and ground state.", "r²SCAN+rVV10 can give a metal moments that are too large, or that the real one lacks, and can choose the wrong order."], "caution": "Some of these results are doubtful; see the notes after them.", "structure": {"origin_choice": 2, "cell": {"a": 4.379, "b": 6.982, "c": 9.628}, "sites": [["La", "2a", 0.25, 0.25, 0.0688], ["La", "4e", 0.25, 0.0229, 0.6639], ["Ge", "2b", 0.25, 0.75, 0.1491], ["P", "2a", 0.25, 0.25, 0.3923]], "relaxed_in": "r²SCAN+rVV10", "starting_structure": "a calculated one from the Alexandria database"}, "values": {"curie_temperature_K": null, "mean_field_temperature_K": null, "curie_weiss_temperature_K": 146, "model_keeps_the_order": false, "magnon_bandwidth_meV": null, "mean_spins_with_what_they_induce_μB": {"La1": 0.68}, "chief_couplings": [{"pair": "La1–La1", "distance_Å": 4.33, "neighbours": 4, "J_meV": 4.2}, {"pair": "La1–La1", "distance_Å": 4.38, "neighbours": 2, "J_meV": 8.5}, {"pair": "La1–La1", "distance_Å": 6.98, "neighbours": 2, "J_meV": 2.3}, {"pair": "La1–La1", "distance_Å": 8.24, "neighbours": 4, "J_meV": 1.1}, {"pair": "La1–La1", "distance_Å": 8.76, "neighbours": 2, "J_meV": -0.8}, {"pair": "La1–La1", "distance_Å": 10.58, "neighbours": 4, "J_meV": -0.3}]}, "ground_state": {"method": "r²SCAN+rVV10", "program": "dft", "energy_above_hull_meV_per_atom": 65, "magnetic_order": "ferromagnetic", "kind_of_order_is_decided_in_this_method": false}, "notes_on_the_results": {"notes": ["No d or f shell in it has a moment of over 0.25 μB, so the model takes the atoms with the largest moments for its spins. Such moments needn't act as rigid spins, so its temperatures may be far off.", "In this calculation it is a metal. The moment on La2 (0.14 μB) counts as induced, and not as a spin. Induced moments are by Hirshfeld's partitioning.", "All of one atom's couplings add up to: La1 +37.6 meV. The model fades them out between 12 and 24 Å, and each sum is of the faded ones, though the chief couplings are given whole.", "Cooled in UppASD, the model ends in a spiral with a period of about 19 Å, 1.2 meV per spin below this order. That gain is 5.8% of the cooled state's energy. In that state the La1–La1 pairs at 9.63 Å that are parallel in this order have a mean cosine of −1.00, and the La1–La1 pairs at 10.58 Å that are parallel in this order have a mean cosine of −0.94.", "In a classical Monte Carlo (UppASD) the cooled state orders at 89 K, against 155 K in mean field. Since that state isn't the collinear order that was calculated, neither of its temperatures is given as a value. Couplings from small turns may not hold so far from the calculated order, so they suggest only that turning some spins would lower it. Moments this small change their size as they turn, which the model leaves out, so the temperatures may be wrong by a factor of two or more.", "The response is on a k-mesh of 385 points, with a smearing of 0.1 eV.", "A metal's distant couplings converge slowly. In our test on 142 metals of up to 16 atoms, by the force theorem, a k-mesh 1.5 times as fine, with the couplings faded out by 36 Å, changed the mean-field temperature by a median 1%. It changed those stiffnesses and magnon speeds that we would give as values by a median 3%, and one in ten by over 14%, and it reversed the order's stability against small turns in 9 of the metals.", "The remaining notes are on the crystal's structure and ground state.", "The magnetic order is undecided, since a rougher run with opposed spins, which are slight within the atomic spheres, ended near or below parallel spins and wasn't followed up."]}, "run_times": {"this_property": ["r²SCAN single point (10 atoms, 48 k-points, spin-polarised, light settings): 16 s on 4 vCPUs (Intel Xeon).", "r²SCAN single point with exchange couplings (10 atoms, 385 k-points, spin-polarised): 14 min on 16 vCPUs (Intel Xeon).", "UppASD, classical Heisenberg Monte Carlo temperature scan with the model's ground state (2 spins and 396 couplings per cell, supercells of some thousands of spins): 7.3 min on 2 vCPUs (AMD EPYC).", "Together these used 3.9 vCPU-hours."]}}